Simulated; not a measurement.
{"series": "Br on the dangling bonds in a stack of Si₄O₅N₂ on Si(001)", "what_changes": "the site", "about": "These values are gathered from the members' own records, and the series may have further members that aren't given here. A pair of members is compared in the methods that have both. The methods disagree on it if two put it in opposite orders, each by more than any stated margin, and it's otherwise too close to tell if one is within that margin. Signs are counted likewise. A percentage is null where the mean size is within the margin. Agreement between methods doesn't show that they're right.", "quantities": [{"quantity": "the binding energy against the free atoms or radicals, in eV, with the Fermi level at mid-gap in Si", "methods_and_checks": ["Plane-wave PAW DFT, with waves that fade out about a cutoff of 510 eV and end at 561, the one k-point (¼, ¼, ¼) and 0.01 eV of Gaussian smearing. The meta-GGA r²SCAN and the screened hybrid HSE06 each relaxed all the atoms, at a fixed lattice. The learned potential PET-MAD proposed the forms. Each defect is in its lowest held charge, and a group such as OH is whole unless a note says otherwise. A layer's band edges are calculated apart, in the same functional on a k-mesh, and lined up by the potential at its inner atoms. They are the bulk material's, and lack a thin layer's confinement, though a monolayer's are those of the lone sheet. A crystal's have r²SCAN's shift from spin–orbit coupling, which nothing else has, and a glass's lie in the tails of its bands. Against 10 measured activation energies of H₂'s reaction with dangling bonds and of the H's loss, with zero-point terms, HSE06 was 0.35 eV off on average (16% of their size). That missed our marks, but beat predicting no change between like cases. The others' mean misses were: HISS 0.36 eV (17%), r²SCAN 0.39 eV (18%). At the Si and Ge of a channel, its barriers counted from H₂ in the gas were on average 0.33 eV too low (21%), and its energies to free an H atom 0.48 eV too high (18%). Some of the measured barriers count from H₂ dissolved in the oxide, which could move that first error by 0.1 eV (6%) either way. Those are all in Si, SiGe, SiC or SiO₂, and no other material's, passivant's or step's energy was checked. r²SCAN's anharmonic X–H stretches were on average 2.6% from 12 measured ones, some of them on free surfaces. That failed our check, as it did no better between like cases than predicting no change. Against 10 measured levels of dangling bonds at Si and SiC under SiO₂, HSE06 was 0.58 eV off on average (28% of the gap). That failed our check, as it did no better between like cases than predicting no change. On Si its +1/0 levels were on average 0.31 eV too low (28%), and its 0/−1 levels 0.13 eV too high (12%). On SiC those of a C adatom over a second-layer C, which may not be the measured centre, were 2.01 eV too high (62%). Against 46 measured levels of main-group defects in bulk crystals, placed in the middle of such stacks' channels, HSE06 gave a value for 43, and was 0.13 eV off on average (7% of the gap). That missed our marks, but beat predicting no change between like cases. Against 24 measured levels of transition metals placed likewise, HSE06 was 0.18 eV off on average (13% of the gap). That passed our check. Against 9 measured levels in insulators, which are less surely assigned, HSE06 gave a value for 7, and was 0.54 eV off on average (8% of the insulator's calculated gap), mostly too low. That missed our marks, but beat predicting no change between like cases. Against 36 measured valence offsets at insulators, HSE06 was 0.73 eV off on average (36% of their size), mostly too low. That missed our marks, but beat predicting no change between like cases. HSE06's isotropic hyperfine couplings were a median of 22% from 9 measured ones. That missed our marks, but beat predicting no change between like cases."], "members": [{"member": "a dangling bond on Si, backed by three Si (a centre of the Pb family), at H119, 0.9 Å into the Si from interface 1, Si(001) under Si₄O₅N₂", "note": "The stack was built round an H atom at this site, so a larger passivant may have less room than one that was there as the insulator grew.", "HSE06": 1.03, "HISS": 0.93, "r²SCAN": 1.07}, {"member": "a dangling bond on Si, backed by three Si (a model of the Pb1 centre), at H122, 1.1 Å into the Si from interface 2, Si(001) under Si₄O₅N₂", "note": "The stack was built round an H atom at this site, so a larger passivant may have less room than one that was there as the insulator grew.", "HSE06": 1.46, "HISS": 1.49, "r²SCAN": 1.6}, {"member": "a dangling bond on Si, backed by two N and one O, at H148, 4.1 Å into the amorphous Si₄O₅N₂ from interface 1, Si(001) under Si₄O₅N₂", "note": "The stack was built round an H atom at this site, so a larger passivant may have less room than one that was there as the insulator grew.", "HSE06": 1.31, "HISS": 1.39, "r²SCAN": 1.46}, {"member": "a dangling bond on Si, backed by two N and one O, at H150, 1.9 Å into the amorphous Si₄O₅N₂ from interface 1, Si(001) under Si₄O₅N₂", "note": "At mid-gap HSE06 has the charge +1 when bare, and 0 with the passivant. The stack was built round an H atom at this site, so a larger passivant may have less room than one that was there as the insulator grew.", "HSE06": 2.99, "HISS": 3.02, "r²SCAN": 3.4}], "agreement": {"margin": 0.05, "all methods": {"on_each_member's_sign": {"agree": 4, "disagree": 0}, "on_each_pair's_order": {"agree": 6, "disagree": 0}}, "HISS against HSE06": {"on_each_member's_sign": {"agree": 4, "disagree": 0}, "on_each_pair's_order": {"agree": 6, "disagree": 0}, "mean_difference": 0.01, "mean_absolute_difference_as_percent_of_the_mean_size": 3.5, "mean_absolute_difference_in_changes_between_members_as_percent_of_their_mean_size": 9.0}, "r²SCAN against HSE06": {"on_each_member's_sign": {"agree": 4, "disagree": 0}, "on_each_pair's_order": {"agree": 6, "disagree": 0}, "mean_difference": 0.185, "mean_absolute_difference_as_percent_of_the_mean_size": 10.9, "mean_absolute_difference_in_changes_between_members_as_percent_of_their_mean_size": 18.6}}}, {"quantity": "the energy that passivation takes up, in eV, with atoms exchanged with their elements and the Fermi level at mid-gap in Si", "methods_and_checks": ["Plane-wave PAW DFT, with waves that fade out about a cutoff of 510 eV and end at 561, the one k-point (¼, ¼, ¼) and 0.01 eV of Gaussian smearing. The meta-GGA r²SCAN and the screened hybrid HSE06 each relaxed all the atoms, at a fixed lattice. The learned potential PET-MAD proposed the forms. Each defect is in its lowest held charge, and a group such as OH is whole unless a note says otherwise. A layer's band edges are calculated apart, in the same functional on a k-mesh, and lined up by the potential at its inner atoms. They are the bulk material's, and lack a thin layer's confinement, though a monolayer's are those of the lone sheet. A crystal's have r²SCAN's shift from spin–orbit coupling, which nothing else has, and a glass's lie in the tails of its bands. Against 10 measured activation energies of H₂'s reaction with dangling bonds and of the H's loss, with zero-point terms, HSE06 was 0.35 eV off on average (16% of their size). That missed our marks, but beat predicting no change between like cases. The others' mean misses were: HISS 0.36 eV (17%), r²SCAN 0.39 eV (18%). At the Si and Ge of a channel, its barriers counted from H₂ in the gas were on average 0.33 eV too low (21%), and its energies to free an H atom 0.48 eV too high (18%). Some of the measured barriers count from H₂ dissolved in the oxide, which could move that first error by 0.1 eV (6%) either way. Those are all in Si, SiGe, SiC or SiO₂, and no other material's, passivant's or step's energy was checked. r²SCAN's anharmonic X–H stretches were on average 2.6% from 12 measured ones, some of them on free surfaces. That failed our check, as it did no better between like cases than predicting no change. Against 10 measured levels of dangling bonds at Si and SiC under SiO₂, HSE06 was 0.58 eV off on average (28% of the gap). That failed our check, as it did no better between like cases than predicting no change. On Si its +1/0 levels were on average 0.31 eV too low (28%), and its 0/−1 levels 0.13 eV too high (12%). On SiC those of a C adatom over a second-layer C, which may not be the measured centre, were 2.01 eV too high (62%). Against 46 measured levels of main-group defects in bulk crystals, placed in the middle of such stacks' channels, HSE06 gave a value for 43, and was 0.13 eV off on average (7% of the gap). That missed our marks, but beat predicting no change between like cases. Against 24 measured levels of transition metals placed likewise, HSE06 was 0.18 eV off on average (13% of the gap). That passed our check. Against 9 measured levels in insulators, which are less surely assigned, HSE06 gave a value for 7, and was 0.54 eV off on average (8% of the insulator's calculated gap), mostly too low. That missed our marks, but beat predicting no change between like cases. Against 36 measured valence offsets at insulators, HSE06 was 0.73 eV off on average (36% of their size), mostly too low. That missed our marks, but beat predicting no change between like cases. HSE06's isotropic hyperfine couplings were a median of 22% from 9 measured ones. That missed our marks, but beat predicting no change between like cases."], "members": [{"member": "a dangling bond on Si, backed by three Si (a centre of the Pb family), at H119, 0.9 Å into the Si from interface 1, Si(001) under Si₄O₅N₂", "note": "The stack was built round an H atom at this site, so a larger passivant may have less room than one that was there as the insulator grew.", "HSE06": 0.11, "HISS": 0.13, "r²SCAN": 0.08}, {"member": "a dangling bond on Si, backed by three Si (a model of the Pb1 centre), at H122, 1.1 Å into the Si from interface 2, Si(001) under Si₄O₅N₂", "note": "The stack was built round an H atom at this site, so a larger passivant may have less room than one that was there as the insulator grew.", "HSE06": -0.32, "HISS": -0.43, "r²SCAN": -0.45}, {"member": "a dangling bond on Si, backed by two N and one O, at H148, 4.1 Å into the amorphous Si₄O₅N₂ from interface 1, Si(001) under Si₄O₅N₂", "note": "The stack was built round an H atom at this site, so a larger passivant may have less room than one that was there as the insulator grew.", "HSE06": -0.17, "HISS": -0.33, "r²SCAN": -0.31}, {"member": "a dangling bond on Si, backed by two N and one O, at H150, 1.9 Å into the amorphous Si₄O₅N₂ from interface 1, Si(001) under Si₄O₅N₂", "note": "At mid-gap HSE06 has the charge +1 when bare, and 0 with the passivant. The stack was built round an H atom at this site, so a larger passivant may have less room than one that was there as the insulator grew.", "HSE06": -1.86, "HISS": -1.96, "r²SCAN": -2.25}], "agreement": {"margin": 0.05, "all methods": {"on_each_member's_sign": {"agree": 4, "disagree": 0}, "on_each_pair's_order": {"agree": 6, "disagree": 0}}, "HISS against HSE06": {"on_each_member's_sign": {"agree": 4, "disagree": 0}, "on_each_pair's_order": {"agree": 6, "disagree": 0}, "mean_difference": -0.0875, "mean_absolute_difference_as_percent_of_the_mean_size": 15.9, "mean_absolute_difference_in_changes_between_members_as_percent_of_their_mean_size": 9.1}, "r²SCAN against HSE06": {"on_each_member's_sign": {"agree": 4, "disagree": 0}, "on_each_pair's_order": {"agree": 6, "disagree": 0}, "mean_difference": -0.172, "mean_absolute_difference_as_percent_of_the_mean_size": 28.0, "mean_absolute_difference_in_changes_between_members_as_percent_of_their_mean_size": 18.0}}}]}